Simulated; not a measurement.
{"formula": "CaLaPd4Al2", "space_group": "P-6m2", "property": "electric field gradients and quadrupole couplings", "method": {"name": "r²SCAN", "program": "our DFT code", "known_error": "In our tests on 74 crystals, 83 quadrupole couplings of various elements lay typically 10% from the measured ones, and within 25% four times in five, though small ones can be far off."}, "notes": ["The gradients are for atoms at rest. Vzz is the tensor's principal value of largest size. A coupling is the size of eQVzz/h, for the isotope's tabulated quadrupole moment Q (Stone, IAEA, INDC(NDS)-0833, 2021). A site's number counts its element's sites in the structure's order."], "caution": "Some of these results are doubtful; see the notes after them.", "values": {"sites": {"Ca": {"Vzz_1e21_V_per_m2": -2.37, "asymmetry": 0.0, "isotope": "43Ca", "quadrupole_coupling_size_MHz": 2.34, "highest_NQR_line_MHz": 0.501}, "La": {"Vzz_1e21_V_per_m2": -12.7, "asymmetry": 0.0, "isotope": "139La", "quadrupole_coupling_size_MHz": 63.4, "highest_NQR_line_MHz": 13.6}, "Pd1": {"Vzz_1e21_V_per_m2": 6.62, "asymmetry": 0.0, "isotope": "105Pd", "quadrupole_coupling_size_MHz": 106, "highest_NQR_line_MHz": 31.7}, "Pd2": {"Vzz_1e21_V_per_m2": 4.99, "asymmetry": 0.0, "isotope": "105Pd", "quadrupole_coupling_size_MHz": 79.7, "highest_NQR_line_MHz": 23.9}, "Al": {"Vzz_1e21_V_per_m2": 3.49, "asymmetry": 0.0, "Vzz_axis": "along c", "isotope": "27Al", "quadrupole_coupling_size_MHz": 12.4, "highest_NQR_line_MHz": 3.71}}}, "structure": {"cell": {"a": 4.363, "c": 9.785}, "sites": [["Ca", "1a", 0, 0, 0], ["La", "1d", "1/3", "2/3", 0.5], ["Pd", "2g", 0, 0, 0.3103], ["Pd", "2h", "1/3", "2/3", 0.1816], ["Al", "2i", "2/3", "1/3", 0.2422]], "relaxed_in": "r²SCAN", "starting_structure": "a calculated one from the Open Quantum Materials Database"}, "ground_state": {"method": "r²SCAN", "program": "our DFT code", "energy_above_hull_meV_per_atom": 30, "magnetic_order": "none"}, "notes_on_the_results": {"notes": ["By Löwdin's projections, Al's p orbital along the axis of Vzz holds 0.65 electrons, and the two across it 0.80 each on average. These counts move charge from anions to cations, so they compare only between sites with like neighbours, and to about 0.03 electron. In our tests an imbalance of under 0.2 electron followed the gradient poorly.", "The gradient at Pd1 and Pd2 is what is left of large parts that cancel. In our repeats of gradients over 0.3 × 10²¹ V/m² that passed our other checks, our DFT code's and VASP's sizes differed by over a quarter at 3 of 36 sites of Pd and 12 of 55 of Pt.", "At Ca, La, Pd1 and Pd2, a coarser mesh of k-points may change the gradient by up to a quarter, or by 0.04 × 10²¹ V/m² where it is small."]}, "run_times": {"this_property": ["Our DFT code, r²SCAN single point with electric field gradients (8 atoms, 3,249 k-points): 22 s on 16 vCPUs (AMD EPYC).", "Our DFT code, r²SCAN single point with electric field gradients (8 atoms, 1,575 k-points): 40 s on 4 vCPUs (AMD EPYC).", "Our DFT code, r²SCAN single point (8 atoms, 605 k-points): 19 s on 4 vCPUs (AMD EPYC).", "Together these used 9.8 vCPU-minutes."]}}